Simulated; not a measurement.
{"material": "amorphous W₅₅B₄₀Ta₅", "nominal_atomic_percent": {"B": 40.0, "Ta": 5.0, "W": 55.0}, "how_its_cells_were_made": "The learned potential PET-MAD-S 1.6 cooled 6 melts of about 100 atoms (starting temperature 4500 K) at 120 K/ps, with its pressure corrected to DFT's, to 45% of their starting temperature, and then to 300 K in a few ps. VASP, in r²SCAN at one k-point, without spin, then relaxed each glass's atoms and volume at 0 K. So fast a quench leaves more disorder than a real glass has, and the composition may really crystallise or unmix.", "cell": "Number 1 of 5. One cell's values scatter about the glass's.", "atoms_in_the_cell": {"B": 39, "Ta": 5, "W": 54}, "structure": {"method": "A learned potential's quench, relaxed in r²SCAN by VASP.", "cubic_cell_side_angstrom": 10.646, "positions_angstrom": {"B": [[9.58, 1.62, 6.35], [3.57, 0.39, 1.68], [7.71, 8.99, 8.82], [0.96, 2.05, 2.08], [3.59, 7.32, 0.6], [2.46, 1.69, 9.32], [3.72, 7.16, 3.82], [6.53, 10.53, 1.25], [8.35, 3.81, 2.4], [0.81, 6.14, 3.43], [10.36, 3.34, 2.02], [8.99, 3.09, 5.65], [10.45, 9.87, 3.35], [10.49, 4.45, 9.61], [9.73, 7.22, 0.35], [5.49, 8.16, 6.45], [0.94, 9.38, 2.15], [1.5, 7.26, 7.24], [6.25, 9.12, 2.33], [1.55, 9.35, 9.33], [8.28, 9.63, 5.57], [9.76, 1.2, 9.89], [2.04, 0.66, 5.66], [5.28, 0.87, 5.5], [3.01, 3.03, 10.15], [0.07, 9.34, 7.98], [5.47, 1.24, 8.63], [7.5, 7.89, 2.67], [9.19, 6.46, 5.34], [6.67, 5.43, 8.49], [4.18, 8.89, 7.34], [2.26, 5.8, 7.82], [9.31, 8.32, 8.13], [4.46, 3.84, 10.54], [10.19, 4.67, 7.89], [7.1, 1.52, 7.89], [5.31, 2.67, 3.1], [7.34, 4.88, 10.24], [2.44, 5.9, 4.38]], "Ta": [[9.9, 9.41, 10.06], [4.6, 4.81, 3.91], [3.51, 7.01, 6.16], [0.81, 2.64, 5.81], [9.87, 0.49, 1.48]], "W": [[7.69, 7.79, 6.58], [3.74, 10.34, 8.98], [5.72, 8.14, 4.35], [8.15, 9.94, 3.43], [1.35, 7.83, 0.57], [7.42, 6.09, 4.04], [0.77, 2.68, 10.62], [1.57, 3.85, 3.47], [7.52, 8.57, 0.5], [5.0, 1.49, 0.22], [1.79, 0.53, 3.39], [9.2, 2.7, 8.26], [9.71, 4.74, 3.97], [0.71, 5.62, 5.96], [8.72, 3.2, 0.26], [2.01, 9.4, 6.97], [5.41, 6.97, 2.11], [5.67, 2.8, 6.62], [1.88, 0.17, 0.42], [4.35, 4.96, 8.28], [8.76, 10.52, 7.56], [5.96, 10.32, 7.18], [1.51, 8.15, 4.19], [3.13, 4.26, 6.06], [3.31, 2.78, 1.83], [8.35, 4.99, 6.73], [3.65, 2.12, 4.56], [2.41, 5.19, 10.28], [5.68, 7.72, 8.56], [7.3, 1.74, 2.27], [3.82, 9.87, 5.2], [5.18, 0.31, 3.11], [7.15, 3.55, 4.37], [6.34, 3.23, 9.27], [7.51, 0.61, 9.97], [3.4, 1.58, 7.17], [3.03, 7.63, 9.0], [4.85, 9.22, 0.4], [5.88, 5.66, 6.28], [0.72, 0.85, 8.22], [9.73, 1.96, 3.69], [3.22, 8.91, 2.41], [8.22, 6.77, 9.31], [7.6, 1.18, 5.41], [5.34, 5.99, 10.46], [1.59, 3.66, 8.2], [10.28, 8.12, 6.2], [10.56, 10.56, 5.41], [8.05, 5.98, 1.37], [0.25, 6.55, 8.94], [0.13, 5.36, 1.19], [6.11, 4.01, 1.47], [9.81, 7.83, 2.57], [2.76, 5.93, 2.13]]}}, "density": {"method": "The volume that VASP's r²SCAN gave after the learned potential's quench.", "known_error": "Against 31 measured amorphous metals it was 3% high on average, and its root-mean-square error in a change was 9%.", "g_per_cm3": 15.5}, "resistivity": {"method": "Calculated by the Kubo–Greenwood formula, in r²SCAN without spin, by our plane-wave PAW DFT code, at 500 eV on a shifted 3×3×3 mesh. The formula's delta function is broadened to a half-width of 0.1 eV at 1/e of its height. The conductivity is averaged over the axes. The structure is VASP's relaxed one, with no thermal motion, so the temperature enters only by the Fermi function. Spin–orbit coupling, localisation beyond the cell, and a real sample's impurities, voids and surfaces are left out.", "known_error": "It narrowly missed our bar on 93 measured amorphous metals with under 40% of Mn, Fe and Co. It was about 10% low on average, and the root-mean-square error of the logarithm was 26% (32% among films), against 53% for one constant. By a split made afterwards, the 71 that are based on transition metals give 21% against 28%, with 83% of clearly different pairs in the right order, where our bar is 85%. All ten that measure over 300 µΩ cm came out at 0.4 to 0.7 of that. Only one of the 93 held nitrogen, and none was a boride or phosphide of an early transition metal.", "at_300_k_microohm_cm": 177.0, "at_other_broadenings_microohm_cm": {"0.05 eV": 180.0, "0.2 eV": 176.0, "0.4 eV": 163.0}, "notes_on_the_results": {"cautions": ["Among the checked alloys that were calculated at 100 to 200 µΩ cm, one constant did as well as this method (22%), so a small difference from another such alloy may not be real."]}}, "density_of_states": {"method": "Our sums over the same levels, in r²SCAN without spin, by our plane-wave PAW DFT code, each broadened by exp(−x²/s²) with s = 0.15 eV, and counting both spins.", "known_error": "It wasn't checked against measurements. A measured Sommerfeld coefficient is larger than the bare one, by the electrons' coupling to vibrations and spins.", "at_the_fermi_level_per_ev_and_atom": 0.38}, "run_times": ["r²SCAN ground state and Kubo–Greenwood sums in our DFT code (98 atoms): 119 s on 16 vCPUs (AMD EPYC)."]}